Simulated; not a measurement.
{"formula": "FeRh4Ga3", "space_group": "P4/mmm", "property": "orbital make-up of the electronic states", "method": {"name": "r²SCAN, with Löwdin's projections of the states", "program": "our DFT code", "known_error": "In our tests on 61 crystals, our DFT code and VASP agreed within 0.05 eV on a centre and 1 point on a share nine times in ten, but another choice of orbitals often changes a share by 10 to 60% of itself, and typically moves a centre by 0.1 eV, or by 0.3 for an early metal's d and 0.7 for a metal's p."}, "notes": ["Our DFT code projects the states on free atoms' orbitals, made orthogonal by Löwdin's method, and our own script averages over energy, so counts and shares are approximate.", "A shell's centre is the mean energy of the middle 80% of its filled states, over all its element's atoms, and its marks are the means around their 10% and 90% points. Its count includes its share of the bonds, so a formally empty shell has one too.", "Energies are from the Fermi level, and states are counted down to −12 eV, or −17 for Ga 4s and Ga 4p. A shell may have gaps between its marks, so its centre is a mean and needn't be a level. Weight in a distant band can pull a mark far out, and the centre too.", "Densities of states are of both spins, and are converged to about 5%, except beside narrow peaks and in dips. Those at the Fermi level are averaged over about 0.1 eV, so beside a steep edge they take in its tail.", "The rest of the states lies in shells that aren't named, such as most elements' outer s, or in no orbital, as between the atoms. Most metals' empty p shells aren't projected on, so their neighbours' counts and shares take in part of that weight.", "The remaining notes are on the crystal's structure and ground state.", "r²SCAN can give a metal moments that are too large, or that the real one lacks, and can choose the wrong order."], "values": {"filled_shells": {"Fe 3d": {"electrons_per_atom": 6.4, "centre_eV": -4.08, "lower_mark_eV": -5.7, "upper_mark_eV": -1.5}, "Rh 4d": {"electrons_per_atom": 8.4, "centre_eV": -3.2, "lower_mark_eV": -5.6, "upper_mark_eV": -1.5}, "Ga 4s": {"electrons_per_atom": 1.0, "centre_eV": -8.14, "lower_mark_eV": -10.2, "upper_mark_eV": -4.4}, "Ga 4p": {"electrons_per_atom": 2.1, "centre_eV": -4.68, "lower_mark_eV": -8.3, "upper_mark_eV": -1.8}}, "states_at_the_fermi_level_per_eV_per_atom": 0.28, "mean_states_per_eV_per_atom_in_ranges_from_the_fermi_level": {"−1.5 to 0 eV": 0.37, "−0.3 to 0 eV": 0.26, "0 to 0.3 eV": 0.38, "0 to 1.5 eV": 0.67}, "shares_at_the_fermi_level_percent": {"Rh 4d": 58, "Fe 3d": 25, "Ga 4p": 12, "Ga 4s": 1, "the rest": 4}, "states_at_the_fermi_level_per_eV_per_atom_of_its_element": {"Fe 3d": 0.55, "Rh 4d": 0.32, "Ga 4s": 0.009, "Ga 4p": 0.09}}, "structure": {"cell": {"a": 4.24, "c": 5.987}, "sites": [["Fe", "1a", 0, 0, 0], ["Rh", "4i", 0, 0.5, 0.2509], ["Ga", "1b", 0, 0, 0.5], ["Ga", "1c", 0.5, 0.5, 0], ["Ga", "1d", 0.5, 0.5, 0.5]], "relaxed_in": "r²SCAN", "starting_structure": "a calculated one from the Alexandria database"}, "ground_state": {"method": "r²SCAN", "program": "our DFT code", "energy_above_hull_meV_per_atom": 0, "magnetic_order": "antiferromagnetic"}, "notes_on_the_results": {"notes": ["Within 1.5 eV of the Fermi level the density of states, per eV and atom and averaged over about 0.1 eV, is highest (0.99) at the lower end of that range. Within 1.5 eV of the Fermi level it is lowest (0.21) at −0.30 eV."]}, "run_times": {"this_property": ["Our DFT code, r²SCAN single point with density of states (16 atoms, 243 k-points, 1,536-point k-mesh for the density of states, spin-polarised): 43 s on 16 vCPUs (AMD EPYC)."]}}